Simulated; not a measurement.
{"material": "amorphous Tm₀.₅Zn₀.₅O₀.₉₁N₀.₂₃ on 4H-SiC", "family": "amorphous insulators on GaN and silicon carbide", "design": {"channel": "4H-SiC", "host": "Tm", "guest": "Zn", "share": 0.5, "nitrogen": 0.2}, "what": "one periodic stack of amorphous Tm₀.₅Zn₀.₅O₀.₉₁N₀.₂₃ and 4H-SiC(0001), with two interfaces", "formula": "Tm26Zn26C120H24N14O56Si120", "method": "Quenched from the melt with the learned potential PET-MAD, and partly relaxed in r²SCAN (our DFT code) with the channel's inner planes held. The barriers use this stack's line-up, HSE06 edges for the channel, and dielectric-dependent PBE0 edges for the vibrating glass. The channel is two mirrored halves, whose backs are capped with hydrogen and face each other across a gap.", "check_against_measurements": {"summary": "Barriers for holes were compared with 18 photoemission values from three groups, mostly of simple oxides on GaN. A change of insulator within one group's values was 0.63 eV off, against 1.03 eV for predicting no change, but among the metal oxides alone it was hardly better than predicting no change. Barriers for electrons failed the same check (1.6 eV off, no better than no change), and oxynitrides, the interface's own dipole and the other properties are unchecked.", "properties": {"barrier for holes": {"bar": "missed, with an error in a change of 0.63 eV, where 0.5 was allowed and predicting no change gives 1.03", "least_change_taken_as_resolved": "0.65 eV"}}, "failed": {"barrier for electrons": "an error in a change of 1.63 eV, against a bar of 0.50 and 1.60 for predicting no change"}}, "known_limit": "Against 12 measured cases on GaN and SiC, ten of this method's conduction edges were within about 0.8 eV, as often high as low. MgO's was about 3 eV too low, and that of an oxide of Al and Ti 1.5 eV too high. So a change in the barrier for electrons between insulators was no better than predicting none. Where our DFT code holds a lanthanide's 4f shell in the core, it uses pslibrary's PAW files with an added f projector. That projector was set by agreement with VASP, so a repeat in VASP isn't wholly independent.", "caveats": ["The learned potential treated Tm as Lu. DFT has Tm with its 4f shell in the core, so the edges leave out any 4f levels.", "By our own rule, a cell is partly crystallised if its cations' strongest Bragg peak is over half a perfect crystal's. Glassy ones have 0.15 to 0.4 of it, and some lie between.", "The hybrid's gaps of these glasses can miss those of real films by about 2 eV either way. Silica's is 9.9 eV against a measured 8.9 (Afanas'ev and Stesmans, 2000), and MgO's barriers on GaN are 2.3 eV for holes and 0.1 for electrons, against a measured 1.2 and 2.8 (Supardan and colleagues, 2019)."], "quench_ps": 14.4, "partly_crystallised": false, "strongest_bragg_peak_of_the_cations": 0.293, "barriers_ev": {"electrons": -0.398, "holes": 0.58}, "r2scan_gap_at_one_k_point_ev": 0.97, "largest_force_left_ev_angstrom": 0.569, "structure_from_learned_potential": {"lattice_angstrom": [[9.228, 5.328, 0.0], [-9.228, 5.328, 0.0], [0.0, 0.0, 46.462]], "sites_fractional": [["Si", 0.005, 0.5063, 0.5918], ["Si", 0.1679, 0.8365, 0.5896], ["Si", 0.0013, 0.0015, 0.5915], ["Si", 0.173, 0.3349, 0.592], ["Si", 0.3329, 0.6674, 0.5905], ["Si", 0.3374, 0.1686, 0.5894], ["Si", 0.5016, 0.5051, 0.5888], ["Si", 0.6684, 0.8335, 0.5909], ["Si", 0.4985, 0.0012, 0.5902], ["Si", 0.6664, 0.335, 0.5899], ["Si", 0.8327, 0.6669, 0.5909], ["Si", 0.8272, 0.17, 0.5909], ["C", 0.1679, 0.6691, 0.5762], ["C", 0.3333, 0.0014, 0.5751], ["C", 0.1687, 0.1673, 0.5766], ["C", 0.3333, 0.5017, 0.576], ["C", 0.5014, 0.834, 0.5771], ["C", 0.5017, 0.3368, 0.5759], ["C", 0.6694, 0.6699, 0.5757], ["C", 0.8334, 0.0032, 0.5772], ["C", 0.6641, 0.1683, 0.5759], ["C", 0.8356, 0.5016, 0.5769], ["C", 0.9989, 0.8339, 0.5768], ["C", 0.0018, 0.3358, 0.578], ["Si", 0.1665, 0.6666, 0.5359], ["Si", 0.3336, 0.0001, 0.5354], ["Si", 0.1667, 0.1666, 0.5362], ["Si", 0.3327, 0.4999, 0.5359], ["Si", 0.5003, 0.8337, 0.5362], ["Si", 0.5002, 0.3338, 0.5356], ["Si", 0.6675, 0.6676, 0.5357], ["Si", 0.8335, 0.0007, 0.5365], ["Si", 0.666, 0.1666, 0.5357], ["Si", 0.8341, 0.5004, 0.5362], ["Si", 0.9996, 0.8336, 0.5362], ["Si", 0.0004, 0.3338, 0.5368], ["C", 0.1667, 0.5, 0.5222], ["C", 0.3333, 0.8333, 0.5222], ["C", 0.1667, 1.0, 0.5222], ["C", 0.3333, 0.3333, 0.5222], ["C", 0.5, 0.6667, 0.5222], ["C", 0.5, 0.1667, 0.5222], ["C", 0.6667, 0.5, 0.5222], ["C", 0.8333, 0.8333, 0.5222], ["C", 0.6667, 1.0, 0.5222], ["C", 0.8333, 0.3333, 0.5222], ["C", 0.0, 0.6667, 0.5222], ["C", 0.0, 0.1667, 0.5222], ["Si", 0.1667, 0.5, 0.4814], ["Si", 0.3333, 0.8333, 0.4814], ["Si", 0.1667, 1.0, 0.4814], ["Si", 0.3333, 0.3333, 0.4814], ["Si", 0.5, 0.6667, 0.4814], ["Si", 0.5, 0.1667, 0.4814], ["Si", 0.6667, 0.5, 0.4814], ["Si", 0.8333, 0.8333, 0.4814], ["Si", 0.6667, 1.0, 0.4814], ["Si", 0.8333, 0.3333, 0.4814], ["Si", 0.0, 0.6667, 0.4814], ["Si", 0.0, 0.1667, 0.4814], ["C", 0.1667, 0.6667, 0.4679], ["C", 0.3333, 0.0, 0.4679], ["C", 0.1667, 0.1667, 0.4679], ["C", 0.3333, 0.5, 0.4679], ["C", 0.5, 0.8333, 0.4679], ["C", 0.5, 0.3333, 0.4679], ["C", 0.6667, 0.6667, 0.4679], ["C", 0.8333, 0.0, 0.4679], ["C", 0.6667, 0.1667, 0.4679], ["C", 0.8333, 0.5, 0.4679], ["C", 0.0, 0.8333, 0.4679], ["C", 0.0, 0.3333, 0.4679], ["Si", 0.1667, 0.6667, 0.4272], ["Si", 0.3333, 0.0, 0.4272], ["Si", 0.1667, 0.1667, 0.4272], ["Si", 0.3333, 0.5, 0.4272], ["Si", 0.5, 0.8333, 0.4272], ["Si", 0.5, 0.3333, 0.4272], ["Si", 0.6667, 0.6667, 0.4272], ["Si", 0.8333, 0.0, 0.4272], ["Si", 0.6667, 0.1667, 0.4272], ["Si", 0.8333, 0.5, 0.4272], ["Si", 0.0, 0.8333, 0.4272], ["Si", 0.0, 0.3333, 0.4272], ["C", 1.0, 0.5, 0.4138], ["C", 0.1667, 0.8333, 0.4138], ["C", 0.0, 0.0, 0.4138], ["C", 0.1667, 0.3333, 0.4138], ["C", 0.3333, 0.6667, 0.4138], ["C", 0.3333, 0.1667, 0.4138], ["C", 0.5, 0.5, 0.4138], ["C", 0.6667, 0.8333, 0.4138], ["C", 0.5, 1.0, 0.4138], ["C", 0.6667, 0.3333, 0.4138], ["C", 0.8333, 0.6667, 0.4138], ["C", 0.8333, 0.1667, 0.4138], ["Si", 1.0, 0.5, 0.373], ["Si", 0.1667, 0.8333, 0.373], ["Si", 0.0, 0.0, 0.373], ["Si", 0.1667, 0.3333, 0.373], ["Si", 0.3333, 0.6667, 0.373], ["Si", 0.3333, 0.1667, 0.373], ["Si", 0.5, 0.5, 0.373], ["Si", 0.6667, 0.8333, 0.373], ["Si", 0.5, 1.0, 0.373], ["Si", 0.6667, 0.3333, 0.373], ["Si", 0.8333, 0.6667, 0.373], ["Si", 0.8333, 0.1667, 0.373], ["C", 0.1667, 0.6667, 0.3595], ["C", 0.3333, 0.0, 0.3595], ["C", 0.1667, 0.1667, 0.3595], ["C", 0.3333, 0.5, 0.3595], ["C", 0.5, 0.8333, 0.3595], ["C", 0.5, 0.3333, 0.3595], ["C", 0.6667, 0.6667, 0.3595], ["C", 0.8333, 0.0, 0.3595], ["C", 0.6667, 0.1667, 0.3595], ["C", 0.8333, 0.5, 0.3595], ["C", 0.0, 0.8333, 0.3595], ["C", 0.0, 0.3333, 0.3595], ["H", 0.1667, 0.6667, 0.3364], ["H", 0.3333, 0.0, 0.3364], ["H", 0.1667, 0.1667, 0.3364], ["H", 0.3333, 0.5, 0.3364], ["H", 0.5, 0.8333, 0.3364], ["H", 0.5, 0.3333, 0.3364], ["H", 0.6667, 0.6667, 0.3364], ["H", 0.8333, 0.0, 0.3364], ["H", 0.6667, 0.1667, 0.3364], ["H", 0.8333, 0.5, 0.3364], ["H", 0.0, 0.8333, 0.3364], ["H", 0.0, 0.3333, 0.3364], ["Si", 0.9962, 0.501, 0.0014], ["Si", 0.1643, 0.8333, 0.9995], ["Si", 0.9986, 0.0019, 0.999], ["Si", 0.1649, 0.3379, 0.003], ["Si", 0.3351, 0.6653, 0.0003], ["Si", 0.3264, 0.1671, 0.9981], ["Si", 0.4995, 0.4963, 0.0006], ["Si", 0.6653, 0.8341, 0.9982], ["Si", 0.4955, 0.9987, 0.9966], ["Si", 0.663, 0.3316, 0.0013], ["Si", 0.8322, 0.6685, 0.999], ["Si", 0.8318, 0.169, 0.0004], ["C", 0.1666, 0.6668, 0.0134], ["C", 0.3311, 0.0011, 0.0123], ["C", 0.1627, 0.1677, 0.014], ["C", 0.3355, 0.501, 0.0148], ["C", 0.5, 0.835, 0.0127], ["C", 0.4957, 0.33, 0.0142], ["C", 0.6652, 0.6678, 0.013], ["C", 0.831, 0.9995, 0.0129], ["C", 0.6622, 0.1635, 0.0132], ["C", 0.8306, 0.5012, 0.0142], ["C", 0.9987, 0.835, 0.0133], ["C", 0.9978, 0.3366, 0.0156], ["Si", 0.1669, 0.6669, 0.054], ["Si", 0.3334, 0.0005, 0.0532], ["Si", 0.1661, 0.1662, 0.0541], ["Si", 0.3342, 0.5005, 0.0547], ["Si", 0.5004, 0.8342, 0.0534], ["Si", 0.4988, 0.3323, 0.0542], ["Si", 0.6665, 0.6672, 0.0537], ["Si", 0.8328, 0.9999, 0.0536], ["Si", 0.6656, 0.1653, 0.0537], ["Si", 0.8329, 0.5005, 0.0543], ["Si", 0.9998, 0.8338, 0.0537], ["Si", 0.9989, 0.3334, 0.055], ["C", 0.1667, 0.5, 0.0676], ["C", 0.3333, 0.8333, 0.0676], ["C", 0.1667, 1.0, 0.0676], ["C", 0.3333, 0.3333, 0.0676], ["C", 0.5, 0.6667, 0.0676], ["C", 0.5, 0.1667, 0.0676], ["C", 0.6667, 0.5, 0.0676], ["C", 0.8333, 0.8333, 0.0676], ["C", 0.6667, 1.0, 0.0676], ["C", 0.8333, 0.3333, 0.0676], ["C", 0.0, 0.6667, 0.0676], ["C", 0.0, 0.1667, 0.0676], ["Si", 0.1667, 0.5, 0.1084], ["Si", 0.3333, 0.8333, 0.1084], ["Si", 0.1667, 1.0, 0.1084], ["Si", 0.3333, 0.3333, 0.1084], ["Si", 0.5, 0.6667, 0.1084], ["Si", 0.5, 0.1667, 0.1084], ["Si", 0.6667, 0.5, 0.1084], ["Si", 0.8333, 0.8333, 0.1084], ["Si", 0.6667, 1.0, 0.1084], ["Si", 0.8333, 0.3333, 0.1084], ["Si", 0.0, 0.6667, 0.1084], ["Si", 0.0, 0.1667, 0.1084], ["C", 0.1667, 0.6667, 0.122], ["C", 0.3333, 0.0, 0.122], ["C", 0.1667, 0.1667, 0.122], ["C", 0.3333, 0.5, 0.122], ["C", 0.5, 0.8333, 0.122], ["C", 0.5, 0.3333, 0.122], ["C", 0.6667, 0.6667, 0.122], ["C", 0.8333, 0.0, 0.122], ["C", 0.6667, 0.1667, 0.122], ["C", 0.8333, 0.5, 0.122], ["C", 0.0, 0.8333, 0.122], ["C", 0.0, 0.3333, 0.122], ["Si", 0.1667, 0.6667, 0.1626], ["Si", 0.3333, 0.0, 0.1626], ["Si", 0.1667, 0.1667, 0.1626], ["Si", 0.3333, 0.5, 0.1626], ["Si", 0.5, 0.8333, 0.1626], ["Si", 0.5, 0.3333, 0.1626], ["Si", 0.6667, 0.6667, 0.1626], ["Si", 0.8333, 0.0, 0.1626], ["Si", 0.6667, 0.1667, 0.1626], ["Si", 0.8333, 0.5, 0.1626], ["Si", 0.0, 0.8333, 0.1626], ["Si", 0.0, 0.3333, 0.1626], ["C", 1.0, 0.5, 0.176], ["C", 0.1667, 0.8333, 0.176], ["C", 0.0, 0.0, 0.176], ["C", 0.1667, 0.3333, 0.176], ["C", 0.3333, 0.6667, 0.176], ["C", 0.3333, 0.1667, 0.176], ["C", 0.5, 0.5, 0.176], ["C", 0.6667, 0.8333, 0.176], ["C", 0.5, 1.0, 0.176], ["C", 0.6667, 0.3333, 0.176], ["C", 0.8333, 0.6667, 0.176], ["C", 0.8333, 0.1667, 0.176], ["Si", 1.0, 0.5, 0.2168], ["Si", 0.1667, 0.8333, 0.2168], ["Si", 0.0, 0.0, 0.2168], ["Si", 0.1667, 0.3333, 0.2168], ["Si", 0.3333, 0.6667, 0.2168], ["Si", 0.3333, 0.1667, 0.2168], ["Si", 0.5, 0.5, 0.2168], ["Si", 0.6667, 0.8333, 0.2168], ["Si", 0.5, 1.0, 0.2168], ["Si", 0.6667, 0.3333, 0.2168], ["Si", 0.8333, 0.6667, 0.2168], ["Si", 0.8333, 0.1667, 0.2168], ["C", 0.1667, 0.6667, 0.2303], ["C", 0.3333, 0.0, 0.2303], ["C", 0.1667, 0.1667, 0.2303], ["C", 0.3333, 0.5, 0.2303], ["C", 0.5, 0.8333, 0.2303], ["C", 0.5, 0.3333, 0.2303], ["C", 0.6667, 0.6667, 0.2303], ["C", 0.8333, 0.0, 0.2303], ["C", 0.6667, 0.1667, 0.2303], ["C", 0.8333, 0.5, 0.2303], ["C", 0.0, 0.8333, 0.2303], ["C", 0.0, 0.3333, 0.2303], ["H", 0.1667, 0.6667, 0.2534], ["H", 0.3333, 0.0, 0.2534], ["H", 0.1667, 0.1667, 0.2534], ["H", 0.3333, 0.5, 0.2534], ["H", 0.5, 0.8333, 0.2534], ["H", 0.5, 0.3333, 0.2534], ["H", 0.6667, 0.6667, 0.2534], ["H", 0.8333, 0.0, 0.2534], ["H", 0.6667, 0.1667, 0.2534], ["H", 0.8333, 0.5, 0.2534], ["H", 0.0, 0.8333, 0.2534], ["H", 0.0, 0.3333, 0.2534], ["Tm", 0.8427, 0.9996, 0.9313], ["Zn", 0.3012, 0.5295, 0.7778], ["O", 0.9763, 0.6338, 0.7641], ["Zn", 0.8219, 0.8507, 0.722], ["Tm", 0.2933, 0.3221, 0.8267], ["Zn", 0.1819, 0.7451, 0.7747], ["O", 0.8755, 0.4563, 0.8105], ["O", 0.153, 0.5673, 0.851], ["O", 0.49, 0.9947, 0.962], ["Tm", 0.8533, 0.8325, 0.6549], ["O", 0.3894, 0.116, 0.9102], ["Tm", 0.5082, 0.307, 0.9343], ["O", 0.5244, 0.1895, 0.7922], ["O", 0.9799, 0.2216, 0.9209], ["N", 0.582, 0.0094, 0.7402], ["O", 0.9439, 0.8089, 0.6952], ["O", 0.3741, 0.4139, 0.9125], ["O", 0.3416, 0.6585, 0.9655], ["Zn", 0.3316, 0.2791, 0.7029], ["O", 0.7095, 0.5812, 0.8291], ["Tm", 0.8398, 0.7896, 0.8701], ["O", 0.1065, 0.288, 0.8605], ["O", 0.5652, 0.8662, 0.8021], ["Zn", 0.0682, 0.1164, 0.8796], ["O", 0.9488, 0.0329, 0.7394], ["O", 0.7582, 0.3695, 0.7409], ["O", 0.4656, 0.342, 0.7338], ["O", 0.5057, 0.5169, 0.6232], ["O", 0.0547, 0.4934, 0.9075], ["Tm", 0.8433, 0.3019, 0.8997], ["O", 0.0137, 0.5225, 0.6272], ["O", 0.6506, 0.6633, 0.8984], ["O", 0.3034, 0.008, 0.7432], ["O", 0.3529, 0.1636, 0.6245], ["O", 0.6928, 0.879, 0.8557], ["Tm", 0.1965, 0.7732, 0.8628], ["O", 0.6626, 0.3321, 0.9667], ["N", 0.0017, 0.0059, 0.6284], ["Zn", 0.7023, 0.9984, 0.6474], ["N", 0.8524, 0.164, 0.7975], ["Zn", 0.5306, 0.4829, 0.8779], ["O", 0.0956, 0.678, 0.6996], ["Zn", 0.6856, 0.0426, 0.7748], ["Tm", 0.991, 0.3632, 0.8325], ["O", 0.7593, 0.4878, 0.6796], ["O", 0.673, 0.8302, 0.6262], ["Tm", 0.2058, 0.717, 0.6564], ["O", 0.8325, 0.667, 0.9644], ["Zn", 0.9881, 0.1862, 0.6361], ["Zn", 0.1929, 0.1425, 0.6461], ["O", 0.4255, 0.5613, 0.8529], ["Zn", 0.5538, 0.525, 0.7591], ["Tm", 0.0386, 0.176, 0.7739], ["Tm", 0.1695, 0.5269, 0.7127], ["O", 0.822, 0.6623, 0.626], ["O", 0.1673, 0.1056, 0.6877], ["Tm", 0.5736, 0.6725, 0.818], ["N", 0.2143, 0.8626, 0.809], ["N", 0.4379, 0.9629, 0.8603], ["O", 0.9965, 0.0031, 0.9639], ["N", 0.3103, 0.1682, 0.9618], ["Zn", 0.6466, 0.0469, 0.8635], ["O", 0.1556, 0.3581, 0.9686], ["O", 0.6664, 0.3352, 0.6248], ["Tm", 0.6535, 0.3396, 0.826], ["Zn", 0.6329, 0.4724, 0.6458], ["N", 0.384, 0.7112, 0.9077], ["Zn", 0.305, 0.0495, 0.7835], ["Zn", 0.9525, 0.2855, 0.9572], ["O", 0.3288, 0.6638, 0.6252], ["O", 0.6683, 0.8347, 0.9626], ["Zn", 0.674, 0.9927, 0.7093], ["O", 0.4744, 0.4178, 0.6745], ["N", 0.4433, 0.4878, 0.7926], ["Tm", 0.511, 0.6465, 0.9361], ["Tm", 0.1573, 0.9747, 0.9326], ["O", 0.9888, 0.7324, 0.8539], ["Zn", 0.1133, 0.9741, 0.8235], ["Tm", 0.0085, 0.1883, 0.7037], ["Tm", 0.8761, 0.5947, 0.7173], ["O", 0.3287, 0.6521, 0.6824], ["N", 0.1822, 0.3268, 0.6288], ["Tm", 0.2299, 0.4875, 0.8851], ["O", 0.2208, 0.3734, 0.6964], ["N", 0.702, 0.6518, 0.7338], ["Tm", 0.4585, 0.9568, 0.9158], ["O", 0.1569, 0.822, 0.9646], ["N", 0.8119, 0.1787, 0.6279], ["Zn", 0.4235, 0.9145, 0.8183], ["O", 0.1435, 0.379, 0.8018], ["O", 0.2096, 0.1046, 0.8544], ["N", 0.9715, 0.9506, 0.9024], ["O", 0.1804, 0.8463, 0.624], ["Tm", 0.1797, 0.6598, 0.9368], ["O", 0.9612, 0.354, 0.6893], ["O", 0.3287, 0.9396, 0.6736], ["Zn", 0.5945, 0.5218, 0.7041], ["Tm", 0.3462, 0.5013, 0.6551], ["Zn", 0.3868, 0.1157, 0.8674], ["Tm", 0.9213, 0.6794, 0.8097], ["Zn", 0.798, 0.9914, 0.8198], ["O", 0.2041, 0.8291, 0.9085], ["Tm", 0.1798, 0.9232, 0.7045], ["O", 0.1985, 0.1459, 0.7959], ["O", 0.0464, 0.3313, 0.7443], ["Zn", 0.407, 0.0166, 0.6368], ["Zn", 0.5183, 0.7522, 0.877], ["Zn", 0.8211, 0.5086, 0.9452], ["Zn", 0.4253, 0.8269, 0.7443], ["Tm", 0.8467, 0.3746, 0.6549], ["O", 0.4868, 0.3222, 0.8541], ["O", 0.7729, 0.2588, 0.8557], ["N", 0.2696, 0.6526, 0.7542], ["O", 0.7209, 0.3978, 0.9123], ["Tm", 0.9195, 0.4037, 0.7679], ["O", 0.9892, 0.4946, 0.9656], ["O", 0.4957, 0.4845, 0.9655], ["N", 0.7911, 0.9791, 0.6832], ["Tm", 0.5398, 0.1997, 0.7456], ["O", 0.8989, 0.8804, 0.8198], ["O", 0.6901, 0.0601, 0.907], ["Zn", 0.2499, 0.2963, 0.9442]]}, "structure_after_r2scan": {"lattice_angstrom": [[9.228, 5.328, 0.0], [-9.228, 5.328, 0.0], [0.0, 0.0, 46.462]], "sites_fractional": [["Si", 0.0037, 0.5039, 0.5909], ["Si", 0.167, 0.8338, 0.5898], ["Si", 0.0009, 0.0015, 0.5919], ["Si", 0.1715, 0.3347, 0.5907], ["Si", 0.3315, 0.6654, 0.5903], ["Si", 0.3385, 0.1708, 0.5889], ["Si", 0.5018, 0.505, 0.588], ["Si", 0.6724, 0.8329, 0.5911], ["Si", 0.5013, 0.0003, 0.5818], ["Si", 0.6663, 0.3351, 0.5894], ["Si", 0.8324, 0.6638, 0.5902], ["Si", 0.8288, 0.1668, 0.5907], ["C", 0.168, 0.6686, 0.5762], ["C", 0.334, 0.0009, 0.5757], ["C", 0.1689, 0.1665, 0.5765], ["C", 0.3336, 0.5022, 0.5756], ["C", 0.5026, 0.8327, 0.5773], ["C", 0.5019, 0.3363, 0.5756], ["C", 0.6701, 0.6693, 0.5755], ["C", 0.834, 0.0021, 0.577], ["C", 0.6658, 0.1685, 0.5753], ["C", 0.8353, 0.4994, 0.5764], ["C", 0.9999, 0.8332, 0.5771], ["C", 0.0008, 0.3343, 0.5775], ["Si", 0.1659, 0.666, 0.5359], ["Si", 0.3328, 0.0001, 0.5347], ["Si", 0.1667, 0.1667, 0.5361], ["Si", 0.3324, 0.4998, 0.5357], ["Si", 0.5007, 0.8325, 0.5353], ["Si", 0.5002, 0.3343, 0.5354], ["Si", 0.6681, 0.6678, 0.5356], ["Si", 0.8343, 0.0003, 0.5364], ["Si", 0.6672, 0.1676, 0.5346], ["Si", 0.8339, 0.5002, 0.536], ["Si", 0.9993, 0.833, 0.5363], ["Si", 0.0004, 0.3333, 0.5365], ["C", 0.1667, 0.5, 0.5222], ["C", 0.3333, 0.8333, 0.5222], ["C", 0.1667, 1.0, 0.5222], ["C", 0.3333, 0.3333, 0.5222], ["C", 0.5, 0.6667, 0.5222], ["C", 0.5, 0.1667, 0.5222], ["C", 0.6667, 0.5, 0.5222], ["C", 0.8333, 0.8333, 0.5222], ["C", 0.6667, 1.0, 0.5222], ["C", 0.8333, 0.3333, 0.5222], ["C", 0.0, 0.6667, 0.5222], ["C", 0.0, 0.1667, 0.5222], ["Si", 0.1667, 0.5, 0.4814], ["Si", 0.3333, 0.8333, 0.4814], ["Si", 0.1667, 1.0, 0.4814], ["Si", 0.3333, 0.3333, 0.4814], ["Si", 0.5, 0.6667, 0.4814], ["Si", 0.5, 0.1667, 0.4814], ["Si", 0.6667, 0.5, 0.4814], ["Si", 0.8333, 0.8333, 0.4814], ["Si", 0.6667, 1.0, 0.4814], ["Si", 0.8333, 0.3333, 0.4814], ["Si", 0.0, 0.6667, 0.4814], ["Si", 0.0, 0.1667, 0.4814], ["C", 0.1667, 0.6667, 0.4679], ["C", 0.3333, 0.0, 0.4679], ["C", 0.1667, 0.1667, 0.4679], ["C", 0.3333, 0.5, 0.4679], ["C", 0.5, 0.8333, 0.4679], ["C", 0.5, 0.3333, 0.4679], ["C", 0.6667, 0.6667, 0.4679], ["C", 0.8333, 0.0, 0.4679], ["C", 0.6667, 0.1667, 0.4679], ["C", 0.8333, 0.5, 0.4679], ["C", 0.0, 0.8333, 0.4679], ["C", 0.0, 0.3333, 0.4679], ["Si", 0.1667, 0.6667, 0.4272], ["Si", 0.3333, 0.0, 0.4272], ["Si", 0.1667, 0.1667, 0.4272], ["Si", 0.3333, 0.5, 0.4272], ["Si", 0.5, 0.8333, 0.4272], ["Si", 0.5, 0.3333, 0.4272], ["Si", 0.6667, 0.6667, 0.4272], ["Si", 0.8333, 0.0, 0.4272], ["Si", 0.6667, 0.1667, 0.4272], ["Si", 0.8333, 0.5, 0.4272], ["Si", 0.0, 0.8333, 0.4272], ["Si", 0.0, 0.3333, 0.4272], ["C", 1.0, 0.5, 0.4138], ["C", 0.1667, 0.8333, 0.4138], ["C", 0.0, 0.0, 0.4138], ["C", 0.1667, 0.3333, 0.4138], ["C", 0.3333, 0.6667, 0.4138], ["C", 0.3333, 0.1667, 0.4138], ["C", 0.5, 0.5, 0.4138], ["C", 0.6667, 0.8333, 0.4138], ["C", 0.5, 1.0, 0.4138], ["C", 0.6667, 0.3333, 0.4138], ["C", 0.8333, 0.6667, 0.4138], ["C", 0.8333, 0.1667, 0.4138], ["Si", 1.0, 0.5, 0.373], ["Si", 0.1667, 0.8333, 0.373], ["Si", 0.0, 0.0, 0.373], ["Si", 0.1667, 0.3333, 0.373], ["Si", 0.3333, 0.6667, 0.373], ["Si", 0.3333, 0.1667, 0.373], ["Si", 0.5, 0.5, 0.373], ["Si", 0.6667, 0.8333, 0.373], ["Si", 0.5, 1.0, 0.373], ["Si", 0.6667, 0.3333, 0.373], ["Si", 0.8333, 0.6667, 0.373], ["Si", 0.8333, 0.1667, 0.373], ["C", 0.1667, 0.6667, 0.3595], ["C", 0.3333, 0.0, 0.3595], ["C", 0.1667, 0.1667, 0.3595], ["C", 0.3333, 0.5, 0.3595], ["C", 0.5, 0.8333, 0.3595], ["C", 0.5, 0.3333, 0.3595], ["C", 0.6667, 0.6667, 0.3595], ["C", 0.8333, 0.0, 0.3595], ["C", 0.6667, 0.1667, 0.3595], ["C", 0.8333, 0.5, 0.3595], ["C", 0.0, 0.8333, 0.3595], ["C", 0.0, 0.3333, 0.3595], ["H", 0.1667, 0.6667, 0.3364], ["H", 0.3333, 0.0, 0.3364], ["H", 0.1667, 0.1667, 0.3364], ["H", 0.3333, 0.5, 0.3364], ["H", 0.5, 0.8333, 0.3364], ["H", 0.5, 0.3333, 0.3364], ["H", 0.6667, 0.6667, 0.3364], ["H", 0.8333, 0.0, 0.3364], ["H", 0.6667, 0.1667, 0.3364], ["H", 0.8333, 0.5, 0.3364], ["H", 0.0, 0.8333, 0.3364], ["H", 0.0, 0.3333, 0.3364], ["Si", 0.9972, 0.5041, 0.0016], ["Si", 0.1661, 0.8314, 0.9994], ["Si", 0.0028, 0.9993, 0.9986], ["Si", 0.168, 0.3333, 0.0032], ["Si", 0.335, 0.6623, 0.0004], ["Si", 0.3303, 0.1635, 0.9984], ["Si", 0.4997, 0.4934, 0.001], ["Si", 0.6623, 0.8285, 0.9985], ["Si", 0.4952, 0.994, 0.9962], ["Si", 0.6656, 0.3321, 0.0012], ["Si", 0.8323, 0.6678, 0.9989], ["Si", 0.8309, 0.1643, 0.0068], ["C", 0.1679, 0.6654, 0.0136], ["C", 0.3333, 0.9981, 0.0124], ["C", 0.1649, 0.1647, 0.0139], ["C", 0.3352, 0.4984, 0.015], ["C", 0.4997, 0.8325, 0.0126], ["C", 0.4983, 0.3282, 0.0142], ["C", 0.6653, 0.6656, 0.0131], ["C", 0.8324, 0.9969, 0.0121], ["C", 0.6628, 0.1618, 0.0128], ["C", 0.8314, 0.5007, 0.0142], ["C", 0.9998, 0.8329, 0.0131], ["C", 0.9978, 0.3341, 0.0139], ["Si", 0.1672, 0.6673, 0.0541], ["Si", 0.3335, 0.9995, 0.0532], ["Si", 0.1671, 0.1656, 0.0541], ["Si", 0.3347, 0.5002, 0.0548], ["Si", 0.4995, 0.8331, 0.0535], ["Si", 0.4993, 0.3323, 0.0542], ["Si", 0.6661, 0.6663, 0.0538], ["Si", 0.833, 0.9986, 0.0544], ["Si", 0.6647, 0.1651, 0.0545], ["Si", 0.8329, 0.5011, 0.0544], ["Si", 0.0004, 0.8335, 0.0536], ["Si", 0.9997, 0.3339, 0.0553], ["C", 0.1667, 0.5, 0.0676], ["C", 0.3333, 0.8333, 0.0676], ["C", 0.1667, 1.0, 0.0676], ["C", 0.3333, 0.3333, 0.0676], ["C", 0.5, 0.6667, 0.0676], ["C", 0.5, 0.1667, 0.0676], ["C", 0.6667, 0.5, 0.0676], ["C", 0.8333, 0.8333, 0.0676], ["C", 0.6667, 1.0, 0.0676], ["C", 0.8333, 0.3333, 0.0676], ["C", 0.0, 0.6667, 0.0676], ["C", 0.0, 0.1667, 0.0676], ["Si", 0.1667, 0.5, 0.1084], ["Si", 0.3333, 0.8333, 0.1084], ["Si", 0.1667, 1.0, 0.1084], ["Si", 0.3333, 0.3333, 0.1084], ["Si", 0.5, 0.6667, 0.1084], ["Si", 0.5, 0.1667, 0.1084], ["Si", 0.6667, 0.5, 0.1084], ["Si", 0.8333, 0.8333, 0.1084], ["Si", 0.6667, 1.0, 0.1084], ["Si", 0.8333, 0.3333, 0.1084], ["Si", 0.0, 0.6667, 0.1084], ["Si", 0.0, 0.1667, 0.1084], ["C", 0.1667, 0.6667, 0.122], ["C", 0.3333, 0.0, 0.122], ["C", 0.1667, 0.1667, 0.122], ["C", 0.3333, 0.5, 0.122], ["C", 0.5, 0.8333, 0.122], ["C", 0.5, 0.3333, 0.122], ["C", 0.6667, 0.6667, 0.122], ["C", 0.8333, 0.0, 0.122], ["C", 0.6667, 0.1667, 0.122], ["C", 0.8333, 0.5, 0.122], ["C", 0.0, 0.8333, 0.122], ["C", 0.0, 0.3333, 0.122], ["Si", 0.1667, 0.6667, 0.1626], ["Si", 0.3333, 0.0, 0.1626], ["Si", 0.1667, 0.1667, 0.1626], ["Si", 0.3333, 0.5, 0.1626], ["Si", 0.5, 0.8333, 0.1626], ["Si", 0.5, 0.3333, 0.1626], ["Si", 0.6667, 0.6667, 0.1626], ["Si", 0.8333, 0.0, 0.1626], ["Si", 0.6667, 0.1667, 0.1626], ["Si", 0.8333, 0.5, 0.1626], ["Si", 0.0, 0.8333, 0.1626], ["Si", 0.0, 0.3333, 0.1626], ["C", 1.0, 0.5, 0.176], ["C", 0.1667, 0.8333, 0.176], ["C", 0.0, 0.0, 0.176], ["C", 0.1667, 0.3333, 0.176], ["C", 0.3333, 0.6667, 0.176], ["C", 0.3333, 0.1667, 0.176], ["C", 0.5, 0.5, 0.176], ["C", 0.6667, 0.8333, 0.176], ["C", 0.5, 1.0, 0.176], ["C", 0.6667, 0.3333, 0.176], ["C", 0.8333, 0.6667, 0.176], ["C", 0.8333, 0.1667, 0.176], ["Si", 1.0, 0.5, 0.2168], ["Si", 0.1667, 0.8333, 0.2168], ["Si", 0.0, 0.0, 0.2168], ["Si", 0.1667, 0.3333, 0.2168], ["Si", 0.3333, 0.6667, 0.2168], ["Si", 0.3333, 0.1667, 0.2168], ["Si", 0.5, 0.5, 0.2168], ["Si", 0.6667, 0.8333, 0.2168], ["Si", 0.5, 1.0, 0.2168], ["Si", 0.6667, 0.3333, 0.2168], ["Si", 0.8333, 0.6667, 0.2168], ["Si", 0.8333, 0.1667, 0.2168], ["C", 0.1667, 0.6667, 0.2303], ["C", 0.3333, 0.0, 0.2303], ["C", 0.1667, 0.1667, 0.2303], ["C", 0.3333, 0.5, 0.2303], ["C", 0.5, 0.8333, 0.2303], ["C", 0.5, 0.3333, 0.2303], ["C", 0.6667, 0.6667, 0.2303], ["C", 0.8333, 0.0, 0.2303], ["C", 0.6667, 0.1667, 0.2303], ["C", 0.8333, 0.5, 0.2303], ["C", 0.0, 0.8333, 0.2303], ["C", 0.0, 0.3333, 0.2303], ["H", 0.1667, 0.6667, 0.2534], ["H", 0.3333, 0.0, 0.2534], ["H", 0.1667, 0.1667, 0.2534], ["H", 0.3333, 0.5, 0.2534], ["H", 0.5, 0.8333, 0.2534], ["H", 0.5, 0.3333, 0.2534], ["H", 0.6667, 0.6667, 0.2534], ["H", 0.8333, 0.0, 0.2534], ["H", 0.6667, 0.1667, 0.2534], ["H", 0.8333, 0.5, 0.2534], ["H", 0.0, 0.8333, 0.2534], ["H", 0.0, 0.3333, 0.2534], ["Tm", 0.8337, 0.9727, 0.932], ["Zn", 0.3095, 0.5195, 0.7779], ["O", 0.9827, 0.6215, 0.7633], ["Zn", 0.8264, 0.8423, 0.7206], ["Tm", 0.3017, 0.3101, 0.8257], ["Zn", 0.1888, 0.7317, 0.7747], ["O", 0.8841, 0.4432, 0.8101], ["O", 0.1528, 0.5534, 0.8521], ["O", 0.4959, 0.9913, 0.9614], ["Tm", 0.8603, 0.8219, 0.6543], ["O", 0.3969, 0.1098, 0.9094], ["Tm", 0.5162, 0.2981, 0.9336], ["O", 0.5346, 0.1816, 0.7924], ["O", 0.8945, 0.1841, 0.9363], ["N", 0.5815, 0.9938, 0.7393], ["O", 0.9481, 0.792, 0.6945], ["O", 0.3878, 0.4102, 0.9126], ["O", 0.3409, 0.6529, 0.9654], ["Zn", 0.3421, 0.2763, 0.7017], ["O", 0.7164, 0.5651, 0.8285], ["Tm", 0.8483, 0.783, 0.8697], ["O", 0.1202, 0.281, 0.8605], ["O", 0.5664, 0.8507, 0.8012], ["Zn", 0.0854, 0.108, 0.8779], ["O", 0.0026, 0.0121, 0.737], ["O", 0.7678, 0.3552, 0.7402], ["O", 0.474, 0.3344, 0.7326], ["O", 0.5072, 0.5162, 0.6223], ["O", 0.0669, 0.4613, 0.9111], ["Tm", 0.8316, 0.2767, 0.9012], ["O", 0.0135, 0.5196, 0.6264], ["O", 0.6602, 0.6647, 0.8992], ["O", 0.311, 0.9983, 0.7453], ["O", 0.3529, 0.1698, 0.6243], ["O", 0.7011, 0.8661, 0.8539], ["Tm", 0.2017, 0.7658, 0.8614], ["O", 0.6711, 0.3308, 0.9666], ["N", 0.0001, 0.0032, 0.6285], ["Zn", 0.7346, 0.0034, 0.6488], ["N", 0.8569, 0.147, 0.7958], ["Zn", 0.5449, 0.4796, 0.878], ["O", 0.0632, 0.6178, 0.6955], ["Zn", 0.684, 0.0249, 0.7744], ["Tm", 0.9966, 0.3482, 0.8323], ["O", 0.748, 0.4748, 0.6811], ["O", 0.6784, 0.8285, 0.6263], ["Tm", 0.2002, 0.7047, 0.6571], ["O", 0.8302, 0.6663, 0.9641], ["Zn", 0.995, 0.2361, 0.6417], ["Zn", 0.1809, 0.1606, 0.6434], ["O", 0.4376, 0.5548, 0.8531], ["Zn", 0.5573, 0.516, 0.7589], ["Tm", 0.0467, 0.156, 0.7726], ["Tm", 0.1677, 0.5068, 0.7119], ["O", 0.8211, 0.6512, 0.6253], ["O", 0.1853, 0.1009, 0.6844], ["Tm", 0.5854, 0.662, 0.8174], ["N", 0.2178, 0.8454, 0.8093], ["N", 0.445, 0.9526, 0.8593], ["O", 0.0003, 0.9969, 0.9636], ["N", 0.3214, 0.1619, 0.9619], ["Zn", 0.6531, 0.033, 0.8604], ["O", 0.1669, 0.3491, 0.9685], ["O", 0.6657, 0.332, 0.6243], ["Tm", 0.6631, 0.3312, 0.8264], ["Zn", 0.6311, 0.469, 0.645], ["N", 0.3862, 0.7044, 0.9068], ["Zn", 0.3182, 0.0379, 0.7856], ["Zn", 0.0256, 0.3627, 0.9483], ["O", 0.3313, 0.6655, 0.6251], ["O", 0.6641, 0.8249, 0.9631], ["Zn", 0.6748, 0.9753, 0.7087], ["O", 0.4784, 0.4187, 0.6736], ["N", 0.4482, 0.4736, 0.7927], ["Tm", 0.5116, 0.6396, 0.9362], ["Tm", 0.1652, 0.974, 0.9326], ["O", 0.9915, 0.7199, 0.8534], ["Zn", 0.1162, 0.9591, 0.8226], ["Tm", 0.0198, 0.1641, 0.7026], ["Tm", 0.8723, 0.5798, 0.7189], ["O", 0.3287, 0.6465, 0.6829], ["N", 0.1852, 0.3358, 0.6273], ["Tm", 0.2479, 0.4842, 0.8836], ["O", 0.2227, 0.3603, 0.6934], ["N", 0.705, 0.6467, 0.7341], ["Tm", 0.4639, 0.949, 0.9142], ["O", 0.1632, 0.8209, 0.9644], ["N", 0.8053, 0.1754, 0.627], ["Zn", 0.4291, 0.9004, 0.8177], ["O", 0.1447, 0.362, 0.8003], ["O", 0.2205, 0.0909, 0.8529], ["N", 0.9804, 0.952, 0.9018], ["O", 0.1855, 0.8463, 0.6245], ["Tm", 0.1887, 0.6647, 0.936], ["O", 0.9565, 0.303, 0.6802], ["O", 0.3101, 0.9143, 0.6793], ["Zn", 0.5986, 0.5197, 0.7037], ["Tm", 0.3537, 0.5047, 0.6544], ["Zn", 0.3995, 0.1087, 0.8666], ["Tm", 0.9273, 0.6654, 0.8085], ["Zn", 0.8052, 0.9795, 0.8187], ["O", 0.2048, 0.8243, 0.9072], ["Tm", 0.1657, 0.9259, 0.7097], ["O", 0.2071, 0.1332, 0.7959], ["O", 0.0393, 0.3011, 0.7411], ["Zn", 0.3231, 0.0199, 0.6479], ["Zn", 0.529, 0.75, 0.877], ["Zn", 0.821, 0.5083, 0.9454], ["Zn", 0.4255, 0.8078, 0.7429], ["Tm", 0.8438, 0.3812, 0.6549], ["O", 0.4946, 0.3153, 0.8544], ["O", 0.7813, 0.2465, 0.8559], ["N", 0.2666, 0.6326, 0.7532], ["O", 0.7306, 0.3961, 0.9117], ["Tm", 0.9292, 0.387, 0.7676], ["O", 0.9956, 0.5103, 0.9658], ["O", 0.4939, 0.4772, 0.9658], ["N", 0.7988, 0.9581, 0.6849], ["Tm", 0.5448, 0.1891, 0.7455], ["O", 0.9019, 0.8638, 0.8184], ["O", 0.6861, 0.0338, 0.9033], ["Zn", 0.2813, 0.3048, 0.9467]]}, "definitions": "The barrier for holes is the channel's valence edge less the insulator's, and that for electrons is the insulator's conduction edge less the channel's. By our own rule, the glass's valence edge passes over one filled level for every 20 anions, which in oxides usually puts it 0.2 to 0.7 eV under the highest, and with nitrogen can put it further. Its conduction edge passes over up to as many empty levels that are spread over fewer than ten atoms.", "run_times": ["r²SCAN and HSE06 on the channel's crystal in our DFT code (8 atoms): 8 s on 16 vCPUs (Intel Xeon).", "melt, quench and vibrations of the glass with PET-MAD, 6 runs (115 atoms): 1,995 to 2,146 s each on 4 vCPUs (AMD EPYC).", "r²SCAN relaxation of the glass in our DFT code, 6 runs (115 atoms): 164 to 689 s each on 16 vCPUs (AMD EPYC, Intel Xeon).", "levels of the glass in our DFT code, once with HSE06 and twice with dielectric-dependent PBE0, 6 runs (115 atoms): 320 to 669 s each on 16 vCPUs (AMD EPYC, Intel Xeon).", "melt and quench of the insulator on the channel with PET-MAD, 10 runs (290 atoms): 926 to 1,637 s each on 16 vCPUs (AMD EPYC).", "r²SCAN relaxation of the stack in our DFT code, 10 runs (386 atoms): 389 to 880 s each on 16 vCPUs (AMD EPYC, Intel Xeon)."]}